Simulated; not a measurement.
{"formula": "K4AgZn3F12", "space_group": "Im-3m", "property": "magnetic ground state among collinear orders", "method": {"name": "r²SCAN", "program": "dft", "known_error": "On insulators without a U in our tests, it told rightly whether a magnet has a net moment or is an antiferromagnet in 124 of 135, missed measured ordered moments by 0.4 μB on average, and gave an order to 9 of 22 that really have none. Its competing phases and elements may have used any of our builds. Put on one zero, their energies agreed within 0.13 meV per atom in nine of ten, but about one magnetic run in fifty ended in another state."}, "notes": ["The moments are spins alone, and a site's is that within a sphere whose radius is about 0.4 of its atom's shortest bond.", "A label such as F2 counts that element's sites, in the structure's order."], "caution": "Some of these results are doubtful; see the notes after them.", "structure": {"cell": {"a": 8.253}, "sites": [["K", "8c", 0.25, 0.25, 0.25], ["Ag", "2a", 0, 0, 0], ["Zn", "6b", 0, 0.5, 0.5], ["F", "12d", 0.25, 0, 0.5], ["F", "12e", 0.2635, 0, 0]], "relaxed_in": "r²SCAN", "starting_structure": "a calculated one from the Alexandria database"}, "values": {"magnetic_order": "antiferromagnetic", "kind_of_order_is_decided_in_this_method": true, "net_moment_μB_per_formula_unit": 0.0, "site_moments_μB": {"Ag": [0.54, -0.54], "F2": [0.1, -0.1, 0.03, -0.03]}, "list_of_orders": [{"order": "the ground state's order (spins opposed in half of the Ag–Ag pairs at 7.15 Å)", "energy_meV_per_magnetic_atom": -6.4}, {"order": "spins opposed in all of the Ag–Ag pairs at 7.15 Å", "energy_meV_per_magnetic_atom": -0.1}, {"order": "parallel spins", "energy_meV_per_magnetic_atom": 0}]}, "ground_state": {"method": "r²SCAN", "program": "dft", "energy_above_hull_meV_per_atom": 22}, "notes_on_the_results": {"notes": ["By their coarse meshes of k-points, the list's energies can be several meV off.", "Spins are opposed in half of the Ag–Ag pairs at 7.15 Å and in 2/3 at 8.25 Å. The spins form alternating (110) layers, 5.8 Å apart. With its spins parallel, the net moment is 1.00 μB per formula unit, which counts the spin outside the spheres too.", "This is the lowest state found from 12 collinear starts. The list's distances and energies, per Ag, are from rougher runs with fewer k-points, on one structure close to the final one. With the two compared states relaxed and with the full k-points, this state lies 6.4 meV per Ag below parallel spins.", "The starting structure's symmetry leaves electrons in a partly filled degenerate level, so strains that split it were tried too, and led to this state. Parallel spins weren't found with the same distortion, so the small difference between the two may hold more than a coupling of the spins.", "A distortion to a lower symmetry strains the crystal by up to 1.5% and shifts atoms by up to 0.07 Å, which is averaged out in the structure that is given. Before that averaging, Ag has 6 F (2 at 2.07 and 4 at 2.23 Å).", "Without a U, the gap in r²SCAN of a compound with moments on an open d shell can be several times too narrow."]}}